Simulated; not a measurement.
{"material": "amorphous SiO₂/largely crystalline HfO₂ with an oxide layer of 75% Ti and 25% In", "family": "dipole layers between amorphous silica and largely crystalline hafnia", "design": {"dopant": "In", "codopant": "Ti", "share": 75}, "added_cations_1e14_per_cm2": {"In": 1.81, "Ti": 5.44}, "method": "Learned potentials made this structure. NEP89 quenched the two films, and PET-MAD relaxed them, and then, with every mass set to 25 u, melted the middle of the stack at 5000 K, held it at 3200 K for 4.5 ps, cooled it to 1400 K in 9 ps and then to 100 K, and relaxed it. r²SCAN at 500 eV (PAW, Γ point, dipole correction) then relaxed it for up to 12 steps, towards 0.12 eV/Å. Atoms tagged 0 stayed where the potentials put them, and those tagged 2 moved as one body. The undoped stacks' and crystalline oxides' values were calculated beforehand in the DFT code, with the same PAW files. A threshold shift is the vacuum step of a blank, which is the same stack with a layer of HfO₂, less this stack's.", "check_against_measurements": "This method missed its check: for six elements, differences between mean shifts were 0.32 V off, where 0.25 was allowed and predicting no change gives 0.44. That supports a large change's direction, and not its size. The other quantities are unchecked. No measured shift was compared for In. Measured with Ti alone, in other stacks: about +0.25 V for 1 nm of its oxide (Maeng et al., Applied Physics Letters 96, 082905, 2010).", "limits": "There is no silicon channel, gate metal or fixed charge, and the layer was put at the interface by hand. The potentials have no explicit long-range electrostatics. PET-MAD's energies favour large dipoles more than r²SCAN's do, so it probably exaggerates differences between layers. The slab's free faces can set its gap. The melt's height is fixed by an assumed volume for each oxide, which the added thickness mostly repeats.", "note": "This is one small glass. Its step scatters from glass to glass by 0.6 to 1.2 V, depending on the layer, so only the mean of many is a prediction. A state's shares are as the DFT code divides it among the atoms, and another division would give other shares.", "zero_of_the_shifts": "The blank only adds HfO₂ to HfO₂, which should shift nothing, yet its vacuum step lies 0.26 ± 0.05 V from that of the stack with no layer, for an unknown cause. So the zero of these shifts is unsure by about that much, and those from the blank were mostly more negative than the measured ones. This layer's mean shift is negative from the blank and positive from the stack with no layer, so the calculation doesn't show which way it moves a threshold.", "threshold_shift_of_all_cells_V": {"mean": -0.133, "standard_error": 0.06, "cells": 127, "mean_from_the_stack_with_no_layer": 0.128}, "r2SCAN": {"vacuum_step_hafnia_less_silica_eV": -1.49, "slab_gap_eV": 3.248, "highest_filled_state_shares": {"O": 0.95, "Si": 0.02, "Hf": 0.02, "Ti": 0.0, "In": 0.0}, "lowest_empty_state_shares": {"O": 0.22, "Si": 0.01, "Hf": 0.02, "Ti": 0.71, "In": 0.05}, "threshold_shift_V": -0.406, "largest_force_left_eV_per_angstrom": 0.038, "dopants": {"In": {"effective_coordination_number": 4.48, "oxygen_bond_angstrom": 2.124, "share_of_its_oxygens_on_Si": 0.56, "share_of_its_oxygens_on_Hf": 0.56}, "Ti": {"effective_coordination_number": 4.34, "oxygen_bond_angstrom": 1.875, "share_of_its_oxygens_on_Si": 0.44, "share_of_its_oxygens_on_Hf": 0.59}}, "Si_O_Si_bridges": 39, "oxygens_on_one_Si": 19, "O_O_bonds": 0}, "structure_from_the_learned_potentials": {"cell_angstrom": [10.5, 10.5, 29.0], "elements": "O O O O Si Si O Si Si Si Si O O Si O O O O Si O O O Si O O O Si Si O Si Si Si Si O O O O Si O O O Si O Si O O O O Si O O O O O O Si Si O Si O O O O O Si O O O O Si O O Hf O O O O O O O O O O O O O O Hf O Hf O Hf O O Hf O O O O O Hf Hf O Hf O O O O O Hf O Hf Hf Hf O Hf O Hf O Hf O O O O O O Hf Hf Hf O Hf O O O Hf Hf Hf O O O O Hf Hf O O O O O Ti O O Ti In O O Ti Ti O O Ti O O O In O O Ti", "tags": "11100110101111110100100100100100010101110111101110000011010011101010010111211112112221122211221212112121222222211222121212121112221211212112111211111111111111111111111", "positions_angstrom": [[1.485, 5.199, 11.221], [8.836, 9.616, 12.874], [10.161, 7.605, 11.799], [1.158, 9.436, 7.268], [10.282, 9.322, 8.074], [6.973, 6.002, 12.477], [5.922, 9.983, 16.791], [3.871, 9.848, 6.582], [1.321, 5.153, 12.822], [7.702, 5.45, 6.534], [3.535, 0.354, 9.418], [4.37, 7.289, 10.808], [1.111, 7.176, 9.705], [9.111, 4.079, 13.655], [0.306, 0.768, 15.158], [10.26, 1.275, 10.916], [6.388, 6.367, 6.334], [2.096, 3.855, 13.3], [8.786, 3.986, 8.927], [4.925, 8.612, 6.412], [10.207, 4.798, 9.233], [4.45, 1.598, 8.904], [5.206, 7.167, 7.095], [7.695, 4.627, 12.86], [5.641, 7.363, 8.66], [8.546, 9.056, 5.494], [4.605, 8.748, 11.511], [4.771, 2.083, 7.39], [7.656, 3.997, 5.799], [1.091, 5.523, 9.69], [1.164, 9.407, 5.656], [3.706, 4.853, 7.99], [9.131, 0.048, 5.897], [4.767, 5.01, 9.258], [3.899, 6.18, 7.055], [8.426, 3.272, 10.317], [9.299, 10.493, 7.527], [8.92, 2.095, 11.339], [6.129, 7.613, 18.289], [3.857, 8.506, 12.926], [9.624, 7.906, 7.614], [9.259, 8.067, 13.048], [1.385, 9.484, 11.418], [3.17, 4.426, 16.369], [4.139, 10.02, 10.653], [0.422, 7.996, 5.248], [2.124, 0.964, 9.921], [6.65, 6.057, 10.878], [5.381, 6.376, 9.911], [3.931, 3.467, 7.159], [6.352, 2.299, 7.258], [4.395, 0.877, 6.347], [0.125, 0.099, 5.191], [2.744, 9.601, 5.398], [4.378, 4.896, 15.386], [1.237, 0.635, 11.264], [9.46, 7.758, 5.978], [1.802, 1.208, 12.64], [7.792, 2.586, 6.605], [8.871, 6.288, 5.758], [2.106, 6.432, 13.638], [7.614, 1.134, 11.469], [7.902, 7.198, 13.058], [8.246, 1.367, 5.615], [5.816, 0.687, 15.648], [8.867, 2.793, 7.816], [10.213, 5.241, 13.163], [2.251, 5.004, 8.689], [7.91, 5.144, 8.139], [0.515, 8.354, 10.656], [3.472, 9.816, 8.17], [10.19, 9.322, 9.657], [10.072, 4.158, 16.544], [3.548, 8.076, 18.036], [1.48, 9.425, 23.806], [5.664, 5.781, 19.888], [7.285, 6.474, 16.215], [9.229, 2.281, 16.887], [5.704, 2.235, 19.232], [6.722, 5.927, 23.809], [3.148, 9.432, 20.181], [4.226, 0.393, 15.303], [1.794, 7.675, 21.99], [9.538, 9.43, 23.757], [9.534, 5.934, 23.764], [6.322, 2.097, 16.305], [8.429, 6.014, 20.183], [5.575, 0.677, 23.378], [4.325, 4.184, 21.796], [8.167, 5.93, 22.287], [5.693, 9.661, 19.628], [4.63, 7.735, 19.656], [4.324, 0.677, 21.792], [7.05, 4.179, 21.994], [7.213, 5.955, 18.555], [7.049, 0.678, 21.993], [3.115, 6.024, 20.013], [4.28, 5.937, 23.755], [10.061, 6.203, 16.294], [0.007, 3.44, 14.756], [5.578, 4.179, 23.381], [4.341, 0.715, 19.649], [7.048, 7.679, 21.996], [4.63, 4.012, 19.576], [1.798, 0.677, 21.989], [9.577, 0.678, 21.803], [9.536, 2.428, 23.758], [6.723, 9.429, 23.809], [1.795, 4.181, 21.984], [2.912, 9.426, 22.273], [4.281, 9.43, 23.746], [9.775, 0.626, 19.71], [1.877, 9.352, 18.492], [0.332, 0.677, 23.384], [9.576, 4.181, 21.804], [5.574, 7.678, 23.382], [0.506, 5.807, 20.015], [0.333, 4.178, 23.385], [8.67, 7.586, 18.117], [0.33, 7.676, 23.388], [6.212, 4.315, 17.799], [1.479, 5.923, 23.808], [8.425, 9.284, 20.1], [1.479, 2.43, 23.801], [0.811, 4.246, 18.16], [3.342, 2.468, 20.169], [7.44, 2.581, 18.095], [2.915, 5.928, 22.276], [8.165, 9.429, 22.286], [4.282, 2.429, 23.746], [9.931, 7.6, 19.774], [6.723, 2.428, 23.805], [8.146, 0.643, 18.333], [0.311, 0.156, 17.892], [8.167, 2.428, 22.284], [7.27, 9.305, 18.308], [2.914, 2.43, 22.271], [3.493, 4.444, 17.992], [8.369, 2.552, 20.049], [9.577, 7.675, 21.803], [0.409, 2.22, 19.9], [10.008, 3.956, 19.788], [1.561, 2.224, 14.335], [4.324, 7.677, 21.794], [9.934, 7.93, 14.519], [2.534, 3.019, 15.928], [2.102, 5.684, 16.476], [8.687, 4.363, 18.145], [3.859, 9.418, 16.4], [9.254, 2.687, 12.805], [0.463, 9.397, 20.009], [1.849, 5.803, 18.631], [1.272, 7.311, 15.458], [5.574, 6.123, 13.322], [4.195, 7.816, 15.392], [9.707, 0.496, 16.474], [7.211, 10.339, 12.64], [0.994, 7.484, 18.304], [3.383, 0.194, 17.935], [4.021, 6.969, 13.875], [6.155, 9.088, 11.864], [8.335, 4.211, 15.162], [2.014, 9.095, 16.247], [6.359, 4.596, 15.583], [8.584, 9.393, 16.381], [6.643, 0.444, 14.266], [8.746, 7.487, 16.143]]}, "structure_after_r2SCAN": {"cell_angstrom": [10.5, 10.5, 29.0], "elements": "O O O O Si Si O Si Si Si Si O O Si O O O O Si O O O Si O O O Si Si O Si Si Si Si O O O O Si O O O Si O Si O O O O Si O O O O O O Si Si O Si O O O O O Si O O O O Si O O Hf O O O O O O O O O O O O O O Hf O Hf O Hf O O Hf O O O O O Hf Hf O Hf O O O O O Hf O Hf Hf Hf O Hf O Hf O Hf O O O O O O Hf Hf Hf O Hf O O O Hf Hf Hf O O O O Hf Hf O O O O O Ti O O Ti In O O Ti Ti O O Ti O O O In O O Ti", "tags": "11100110101111110100100100100100010101110111101110000011010011101010010111211112112221122211221212112121222222211222121212121112221211212112111211111111111111111111111", "positions_angstrom": [[1.437, 5.059, 11.233], [8.7, 9.532, 12.955], [9.999, 7.567, 11.8], [1.158, 9.436, 7.268], [10.282, 9.322, 8.074], [6.867, 5.896, 12.496], [5.648, 9.764, 16.762], [3.871, 9.848, 6.582], [1.223, 5.005, 12.83], [7.702, 5.45, 6.534], [3.531, 0.346, 9.422], [4.29, 7.253, 10.763], [1.063, 7.105, 9.778], [8.991, 3.943, 13.633], [0.066, 0.583, 15.14], [10.209, 1.189, 10.873], [6.388, 6.367, 6.334], [1.938, 3.694, 13.356], [8.786, 3.986, 8.927], [4.925, 8.612, 6.412], [10.206, 4.761, 9.225], [4.45, 1.598, 8.904], [5.206, 7.167, 7.095], [7.646, 4.532, 12.77], [5.641, 7.363, 8.66], [8.546, 9.056, 5.494], [4.548, 8.694, 11.496], [4.771, 2.083, 7.39], [7.656, 3.997, 5.799], [1.084, 5.464, 9.709], [1.164, 9.407, 5.656], [3.706, 4.853, 7.99], [9.131, 0.048, 5.897], [4.773, 4.995, 9.243], [3.899, 6.18, 7.055], [8.416, 3.226, 10.295], [9.299, 10.493, 7.527], [8.864, 2.005, 11.287], [5.832, 7.35, 18.293], [3.82, 8.418, 12.918], [9.624, 7.906, 7.614], [9.116, 7.973, 13.086], [1.322, 9.397, 11.426], [2.934, 4.169, 16.355], [4.114, 10.004, 10.672], [0.422, 7.996, 5.248], [2.097, 0.904, 9.924], [6.59, 6.051, 10.897], [5.353, 6.369, 9.898], [3.931, 3.467, 7.159], [6.352, 2.299, 7.258], [4.395, 0.877, 6.347], [0.125, 0.099, 5.191], [2.744, 9.601, 5.398], [4.151, 4.679, 15.414], [1.181, 0.545, 11.241], [9.46, 7.758, 5.978], [1.719, 1.089, 12.638], [7.792, 2.586, 6.605], [8.871, 6.288, 5.758], [2.005, 6.299, 13.61], [7.552, 1.051, 11.429], [7.756, 7.098, 13.144], [8.246, 1.367, 5.615], [5.546, 0.456, 15.612], [8.867, 2.793, 7.816], [10.123, 5.115, 13.194], [2.251, 5.004, 8.689], [7.91, 5.144, 8.139], [0.419, 8.286, 10.681], [3.472, 9.816, 8.17], [10.152, 9.272, 9.655], [9.777, 3.914, 16.546], [3.243, 7.786, 18.02], [1.147, 9.13, 23.788], [5.34, 5.499, 19.868], [7.008, 6.192, 16.228], [8.923, 2.011, 16.844], [5.385, 1.942, 19.205], [6.389, 5.631, 23.79], [2.823, 9.145, 20.156], [3.955, 0.164, 15.275], [1.461, 7.379, 21.971], [9.204, 9.134, 23.738], [9.201, 5.639, 23.745], [6.034, 1.869, 16.273], [8.108, 5.73, 20.158], [5.242, 0.382, 23.359], [3.992, 3.889, 21.778], [7.834, 5.635, 22.268], [5.376, 9.397, 19.59], [4.316, 7.462, 19.634], [3.991, 0.382, 21.772], [6.717, 3.884, 21.975], [6.89, 5.68, 18.534], [6.716, 0.383, 21.974], [2.786, 5.742, 20.008], [3.947, 5.642, 23.736], [9.764, 5.949, 16.247], [-0.18, 3.276, 14.774], [5.245, 3.883, 23.362], [4.026, 0.435, 19.635], [6.715, 7.383, 21.977], [4.321, 3.721, 19.564], [1.464, 0.382, 21.97], [9.244, 0.383, 21.784], [9.203, 2.133, 23.739], [6.39, 9.133, 23.79], [1.462, 3.886, 21.965], [2.579, 9.131, 22.254], [3.948, 9.134, 23.727], [9.461, 0.331, 19.69], [1.568, 9.057, 18.461], [-0.001, 0.381, 23.365], [9.243, 3.886, 21.785], [5.241, 7.382, 23.363], [0.19, 5.522, 20.009], [-0.0, 3.882, 23.366], [8.378, 7.316, 18.086], [-0.003, 7.38, 23.369], [5.906, 4.031, 17.795], [1.146, 5.628, 23.789], [8.105, 8.991, 20.08], [1.146, 2.135, 23.782], [0.503, 3.952, 18.158], [3.026, 2.187, 20.145], [7.14, 2.3, 18.082], [2.582, 5.633, 22.257], [7.832, 9.133, 22.266], [3.949, 2.134, 23.726], [9.618, 7.309, 19.756], [6.39, 2.133, 23.786], [7.842, 0.37, 18.327], [0.005, -0.126, 17.861], [7.834, 2.133, 22.265], [6.964, 9.04, 18.284], [2.581, 2.134, 22.252], [3.189, 4.206, 17.99], [8.041, 2.278, 20.035], [9.244, 7.38, 21.784], [0.075, 1.934, 19.89], [9.683, 3.674, 19.778], [1.363, 2.042, 14.335], [3.991, 7.382, 21.774], [9.787, 7.777, 14.547], [2.379, 2.723, 15.926], [1.787, 5.358, 16.433], [8.376, 4.084, 18.126], [3.571, 9.207, 16.376], [9.198, 2.571, 12.763], [0.146, 9.103, 19.978], [1.542, 5.509, 18.623], [1.041, 7.022, 15.444], [5.453, 5.936, 13.33], [4.01, 7.611, 15.392], [9.441, 0.251, 16.42], [7.104, 10.27, 12.617], [0.69, 7.185, 18.275], [3.073, -0.088, 17.913], [3.899, 6.855, 13.831], [6.117, 8.983, 11.816], [8.1, 3.964, 15.09], [1.752, 8.827, 16.223], [6.122, 4.314, 15.57], [8.295, 9.132, 16.348], [6.389, 0.261, 14.23], [8.459, 7.234, 16.115]]}, "run_times": ["melt and quench of 2 cells with the learned potential PET-MAD, 64 runs (167 atoms): 2,274 to 6,223 s each on 4 vCPUs (AMD EPYC, Intel Xeon).", "r²SCAN relaxation, 128 runs (167 atoms): 106 to 886 s each on 16 vCPUs (AMD EPYC, Intel Xeon).", "HSE06 single point, 4 runs (167 atoms): 436 to 831 s each on 16 vCPUs (AMD EPYC, Intel Xeon)."]}